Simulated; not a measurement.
{"formula": "Zr2Pd2GaSb", "space_group": "I-42d", "property": "spin–orbit splittings at the band edges", "method": {"name": "r²SCAN with spin–orbit coupling", "program": "dft", "known_error": "In our tests on 11 semiconductors with no atom heavier than tellurium, r²SCAN's split-off energies were typically 5% under the measured ones (in Carrier and Wei, arXiv:cond-mat/0403409), while its gaps are usually too narrow, and its spin splittings have had only one test against measurement (Sakano et al., arXiv:1205.3005)."}, "notes": ["The bands, and so the gap, were made self-consistent with spin–orbit coupling, with no atom moved.", "The remaining notes are on the crystal's structure and ground state.", "In an intermetallic compound, boride, carbide or silicide of a transition metal, the gap in r²SCAN can be too wide as well as too narrow."], "values": {"r²SCAN_gap_without_the_coupling_eV": 0.65, "r²SCAN_gap_with_the_coupling_eV": 0.62, "valence_top_at": "Γ", "conduction_bottom_at": "Γ", "valence_spin_splitting_meV": 0, "conduction_spin_splitting_meV": 0, "conduction_spin_splitting_coefficient_α_eV_Å": 0.14}, "structure": {"cell": {"a": 6.266, "c": 12.507}, "sites": [["Zr", "8c", 0, 0, 0.2441], ["Pd", "8d", 0.246, 0.25, 0.125], ["Ga", "4a", 0, 0, 0], ["Sb", "4b", 0, 0, 0.5]], "relaxed_in": "r²SCAN", "starting_structure": "a calculated one from the Open Quantum Materials Database"}, "ground_state": {"method": "r²SCAN", "program": "dft", "energy_above_hull_meV_per_atom": 0, "magnetic_order": "none"}, "notes_on_the_results": {"notes": ["Without the coupling, the valence edge at Γ has three levels within 3.5 meV. With it, the second pair of levels there lies 1.5 meV lower than the first, and the third 115 meV lower. The closest fit to one threefold level has a split-off energy of 115 meV. That doesn't count as a value, since without the coupling another level lies 316 meV lower, and the coupling here may be strong enough to mingle the two.", "Without the coupling, the conduction edge isn't a threefold level that lies clear of the other bands, so it gets no split-off energy.", "Spins at the valence edge: the band's two branches lie within 1 meV of each other. At Γ the level is fourfold, or nearly, so no one linear coefficient describes it.", "Spins at the conduction edge: the band's two branches lie within 1 meV of each other. Near Γ they part by 2αk, with a linear coefficient α of 0.14 eV Å across [0 0 1] and next to nothing along it. The spins turn the opposite way to k as k goes round the point, in Dresselhaus's pattern. Their component along any one axis makes up at most 50% of their squared length, with each direction of k weighted by its splitting squared. Rashba's pattern makes up 0% of the spins' squared length, with the same weights."]}, "run_times": {"this_property": ["r²SCAN+SOC single point with band energies (12 atoms, 75 k-points, with a search for the band edges over many further k-points): 55 s on 16 vCPUs (AMD EPYC)."]}}